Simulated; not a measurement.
{"formula": "Cu2In2SeS3", "space_group": "C2", "property": "point defect", "of": {"defect": "S vacancy", "site": ["S", "4c", 0.25, 0.7368, 0.7243]}, "method": {"name": "DD-RSH-CAM supercell at one k-point, with the atoms held where r²SCAN left them after a search in PBEsol, and corrected for its size", "program": "VASP 6.6.1, with our DFT code for the band gap and the permittivities, and pydefect 0.10.1 for the correction", "known_error": "Seven anion vacancies' levels were 0.2 eV from measured ones on average."}, "notes": ["Those differ slightly, which adds to the error of any difference between the runs, and can by itself fail a check.", "The remaining notes are on the crystal's structure and ground state.", "r²SCAN puts Cu's and Ag's filled d levels too high, so such a compound's gap is typically 0.6 to 1.1 eV too narrow, and can close."], "caution": "Some of these results are doubtful; see the notes after them.", "structure": {"cell": {"a": 12.565, "b": 5.593, "c": 5.586, "beta": 116.28}, "sites": [["Cu", "4c", 0.1324, 0, 0.3984], ["In", "4c", 0.1263, 0.4805, 0.8717], ["Se", "2a", 0, 0.7727, 0], ["S", "2b", 0, 0.2086, 0.5], ["S", "4c", 0.25, 0.7368, 0.7243]], "relaxed_in": "r²SCAN", "starting_structure": "a calculated one from the Open Quantum Materials Database"}, "values": {"host_band_gap_eV": 1.5, "stable_charges": [0], "transition_levels": []}, "ground_state": {"method": "r²SCAN", "program": "our DFT code", "energy_above_hull_meV_per_atom": 3, "magnetic_order": "none"}, "notes_on_the_results": {"notes": ["Charges from +2 to −2 were calculated, in a supercell of 48 atoms whose images lie 10.5 Å apart. There, at one mean-value k-point, away from Γ, VASP relaxed 13 defect structures with PBEsol, and then, with r²SCAN, the best at each charge that the defect held. A relaxation stops, often at its first step in the second functional, once it is predicted to gain under 4 meV more in the first or 8 meV in the second, and that gain is counted. One that runs out of steps may have up to 50 meV left. The size correction (after Kumagai and Oba) uses a static permittivity of 11.1 to 11.9 by axis, from our DFT code's perturbation theory with r²SCAN. That functional gives this crystal a direct gap of only 0.29 eV, so the permittivity is a rough one, from a coarse k-mesh that avoids the points of high symmetry. Of two sites it is on the one that is lowest at a charge of +2, by 0.07 eV in PBEsol. Its other charges were started only there, and on another site its levels may differ.", "VASP then ran DD-RSH-CAM on two of the defect's structures and on the perfect cell, with the atoms held. Those are the states that were stable in r²SCAN or might become so, and the hybrid hasn't tested any other charge. The valence-band top is the perfect cell's highest level, moved by r²SCAN's step from its k-point to the true top, and the gap of 1.5 eV is DD-RSH-CAM's by our DFT code. DD-RSH-CAM's share of exact exchange falls from 100% at short range to 10% at long range, which is the inverse of the crystal's electronic permittivity, and is half way between at 0.4 Å. In our tests DD-RSH-CAM gives Cu₂O its measured gap, but makes those of CuCl, CuBr and CuI 0.5 to 0.8 eV too wide.", "The defect is neutral at every Fermi level, with no level found in the gap. No positive state was found to be stable in the gap. No negative state was found to be stable in the gap.", "Counting from the valence-band top, the study from r²SCAN's energies, in HSE06's gap of 1.1 eV, has no level in the gap.", "At a charge of 0, its 2 nearest Cu (at first 2.30 Å away) move about 0.6 Å outwards, and its 2 nearest In (at first 2.50 Å away) move about 0.45 Å inwards."]}, "run_times": {"this_property": ["Our DFT code, r²SCAN DFPT permittivity and Born charges with their ground state (8 atoms, 216 k-points, 1,617-point k-mesh for the density and further k-points of its own for the field's response): 8 s on one H100 GPU.", "Our DFT code, RPA@r²SCAN dielectric matrix at one q-point with its ground state (8 atoms, 4 k-points, 734 empty bands, 150 eV screening cutoff): 14 s on 16 vCPUs (AMD EPYC).", "Our DFT code, DD-RSH-CAM single point (8 atoms, 100 k-points): 2.0 min on 16 vCPUs (AMD EPYC).", "Our DFT code, r²SCAN single point (8 atoms, 48 k-points): 8 s on 4 vCPUs (AMD EPYC).", "Our DFT code, HSE06 single point (8 atoms, 100 k-points): 77 s on 16 vCPUs (AMD EPYC).", "Our DFT code, r²SCAN single point with band energies (8 atoms, 135 k-points, bands at 4 k-points): 17 s on 4 vCPUs (AMD EPYC).", "Our DFT code, r²SCAN DFPT permittivity and Born charges with their ground state (8 atoms, 48 k-points): 1.9 min on 16 vCPUs (AMD EPYC).", "Our DFT code, r²SCAN DFPT Γ-point phonons with their ground state (8 atoms, 48 k-points): 12 min on 16 vCPUs (AMD EPYC).", "pydefect, finite-size charge corrections, 13 runs: 2 s each on 4 vCPUs, summing to 26 s.", "Its runs, timed or not, include those on the perfect crystal, and the semilocal search for the defect's structures."]}}